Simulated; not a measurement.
{"formula": "Cs2AsBr5", "space_group": "I4mm", "property": "effective masses", "method": {"name": "r²SCAN+rVV10 without spin–orbit coupling or phonons, as the bare bands' conductivity masses, averaged over each edge's carriers at 300 K", "program": "The DFT code and BoltzTraP2 26.3.1", "known_error": "In our tests against HSE06 with spin–orbit coupling, r²SCAN's mean masses were 8% off for the electrons of 12 semiconductors and 13% off for the holes of nine, which were mostly too light."}, "notes": ["A carrier's mass is the harmonic mean over directions.", "The distance to the next band is the least at one k-point, among the states within 0.1 eV of the edge.", "Values are capped at 50 mₑ. A heavier mass is only rough, and the interpolation's noise can make it far too light.", "Coordinates of k are in the reciprocal axes of the conventional cell.", "The remaining notes are on the crystal's structure and ground state.", "The gap of a halide in r²SCAN+rVV10 is typically 25 to 35% too narrow, by our tests."], "values": {"electron_mass_mₑ": 0.81, "electron_masses_by_direction_mₑ": {"in the ab plane": 0.72, "along c": 1.1}, "electron_density_of_states_mass_mₑ": 2.1, "effective_density_of_conduction_states_at_300_K_per_cm3": 7.5e+19, "conduction_bottom_at": "zone-boundary point k = (0.5, 0, 0.5)", "distance_to_the_next_conduction_band_eV": 0.73, "hole_mass_mₑ": 2.1, "hole_masses_by_direction_mₑ": {"in the ab plane": 1.4, "along c": "over 50"}, "hole_density_of_states_mass_mₑ": 5.0, "effective_density_of_valence_states_at_300_K_per_cm3": 2.8e+20, "valence_top_at": "zone-boundary point k = (0.5, 0.5, 0.5)", "distance_to_the_next_valence_band_eV": 0.63}, "structure": {"cell": {"a": 7.91, "c": 9.747}, "sites": [["Cs", "4b", 0, 0.5, 0], ["As", "2a", 0, 0, 0.2353], ["Br", "2a", 0, 0, 0.9925], ["Br", "8c", 0.2376, 0.2376, 0.25]], "relaxed_in": "r²SCAN+rVV10", "starting_structure": "a calculated one from the Open Quantum Materials Database"}, "ground_state": {"method": "r²SCAN+rVV10", "program": "dft", "energy_above_hull_meV_per_atom": 39, "magnetic_order": "none"}, "notes_on_the_results": {"notes": ["Holes, whose edge lies at the zone-boundary point k = (0.5, 0.5, 0.5): 1.41 mₑ in the ab plane and 130 along c, with a harmonic mean of 2.10. Their density-of-states mass, with all bands and valleys, is 5.01 mₑ. At the edge's own wavevector, the next band lies 0.97 eV lower. Among the states within 0.1 eV of the edge, that vertical distance falls to about 0.63 eV."]}, "run_times": {"this_property": ["r²SCAN+rVV10 single point with band energies (8 atoms, 3×3×3 k-mesh, bands at 27 k-points): 17 s on 4 vCPUs (AMD EPYC).", "r²SCAN+rVV10 single point with band energies, 4 runs (8 atoms, 3×3×3 k-mesh): from 9 s (bands at 161 k-points) to 18 s (bands at 320 k-points) on 16 vCPUs (AMD EPYC), summing to 57 s.", "BoltzTraP2, band interpolation and Boltzmann transport (8 atoms, 2 bands, 404 irreducible k-points): 4 s on 4 vCPUs (Intel Xeon).", "Together these used 17 vCPU-minutes."]}}